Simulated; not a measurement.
{"formula": "Zr3C2Sb", "space_group": "P6_3/mmc", "property": "Bader charges", "method": {"name": "r²SCAN, with Bader's analysis of the density", "program": "our DFT code", "known_error": "In our tests on over 100 crystals, our DFT code's and VASP's mean charges of an element differed by 0.01 e in the median, and by about 0.3 e at most, in perchlorates, where our DFT code's match a calculation with all the electrons."}, "notes": ["Sites are numbered by element in the order of the structure's list, and are given only where an element's atoms differ by 0.05 e or more.", "A Bader charge is not an oxidation state: in a salt it's usually smaller, and in an alloy it also counts how the atoms share the space.", "Our own script averages the atoms' charges, and gives any maximum of the density on a bond between two like atoms of a non-metal or metalloid to those atoms.", "Electrons between the atoms, as in an electride, count as an atom's unless the density has a maximum there.", "The values leave out spin–orbit coupling."], "values": {"mean_charges_e": {"Zr": 1.77, "C": -2.13, "Sb": -1.05}, "charges_of_unlike_sites_e": {"Zr1": 1.91, "Zr2": 1.69}, "mean_basin_volumes_Å3": {"Zr": 13.1, "C": 15.1, "Sb": 28.5}}, "structure": {"cell": {"a": 3.41, "c": 19.455}, "sites": [["Zr", "2a", 0, 0, 0], ["Zr", "4f", "1/3", "2/3", 0.1313], ["C", "4f", "1/3", "2/3", 0.5717], ["Sb", "2b", 0, 0, 0.25]], "relaxed_in": "r²SCAN", "starting_structure": "a calculated one from the Open Quantum Materials Database"}, "ground_state": {"method": "r²SCAN", "program": "our DFT code", "energy_above_hull_meV_per_atom": 0, "magnetic_order": "none"}, "run_times": {"this_property": ["Our DFT code, r²SCAN single point with Bader charges (12 atoms, 675 k-points): 18 s on 4 vCPUs (AMD EPYC)."]}}